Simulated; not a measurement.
{"formula": "K2In2Sb2O", "space_group": "C2/m", "property": "refractive index and optical absorption", "method": {"name": "r²SCAN+rVV10 by independent particles, moved to HSE06's gap, without excitons, local fields, phonons or spin–orbit coupling", "program": "dft", "known_error": "In our tests on 54 crystals with direct gaps over 1.2 eV, it missed the refractive index measured below the gap by 3% on average, while Abbe numbers were about a quarter too high, and absorption near the edge was often only half the measured."}, "notes": ["If p, d or f levels of Sb form a band edge, spin–orbit coupling mixes them, which can brighten a weak or forbidden transition, though not one that parity forbids, and can shrink the spread between polarisations.", "The onsets share the error of HSE06's gap. In our tests on 150 semiconductors to which it gave 1 to 4 eV, HSE06 missed the measured gap by 0.3 eV on average, and was up to about 1 eV too narrow in ionic ones.", "Coordinates of k are in the reciprocal axes of the conventional cell.", "The remaining notes are on the crystal's structure and ground state.", "The gap of an oxide of Zn, Cd, In or tetravalent Sn in r²SCAN+rVV10 is often half the real one."], "caution": "Some of these results are doubtful; see the notes after them.", "structure": {"cell": {"a": 13.295, "b": 4.472, "c": 7.849, "beta": 120.81}, "sites": [["K", "4i", 0.4587, 0, 0.7231], ["In", "4i", 0.1747, 0, 0.0717], ["Sb", "4i", 0.1871, 0, 0.7089], ["O", "2a", 0, 0, 0]], "relaxed_in": "r²SCAN+rVV10", "starting_structure": "a calculated one from the Alexandria database"}, "values": {"refractive_index_at_long_wavelengths": 2.93, "electronic_permittivity": 8.57, "refractive_index_at_589_nm": 3.74, "refractive_index_at_589_nm_by_polarisation": {"at 18° from a": 3.0, "at 13° from c": 3.7, "along b": 4.39}, "birefringence_at_long_wavelengths": 0.586, "birefringence_at_589_nm": 1.392, "abbe_number": null, "onset_of_direct_absorption_at_1_per_μm_eV": 1.47, "onset_above_band_gap_eV": 0.42, "onset_of_direct_absorption_at_10_per_μm_eV": 2.18, "direct_absorption_at_589_nm_per_μm": 6.9, "efficiency_of_an_ideal_solar_cell_0.5_μm_thick_by_direct_absorption_percent": 23.5}, "ground_state": {"method": "r²SCAN+rVV10", "program": "dft", "energy_above_hull_meV_per_atom": 52, "magnetic_order": "none"}, "notes_on_the_results": {"notes": ["Every transition is moved up by 0.26 eV, which makes the least direct gap 1.16 eV, as in HSE06. The band gap in HSE06 is 1.06 eV, and without phonons nothing is absorbed between the two.", "The transition across r²SCAN+rVV10's least direct gap, at a point near k = (0.74, 0, 0.23), is weak: its Kane energy 2|p|²/m is 0.27 eV, as a mean over polarisations. The first transition at that point whose mean Kane energy is 1 eV or more lies 0.98 eV higher.", "Direct absorption that is under 1 per μm, but can still matter in a thick piece, begins at the least direct gap of 1.16 eV.", "Some polarisation reaches 1 per μm at 1.19 eV, and at 1.85 eV all of them do, a spread of 0.66 eV. The first polarisation lies along b and the last along a, 90° apart. In between, the strongest absorption falls back to 1.3 per μm, at 1.40 eV.", "Up to 8 eV, the mean ε₂, smoothed by 0.1 eV, has peaks of 9.8 at 2.6 eV, 9.8 at 3.3 eV and 12 at 4.3 eV.", "Light of 589 nm lies above the direct gap, so the index there is the real part of a complex one, which we haven't tested and which can change fast with the wavelength. The mean index rises by 0.1073 from 656 to 486 nm, for an Abbe number of 25.6, which doesn't count, since the crystal absorbs at or near those wavelengths.", "Sunlight (AM1.5G) offers 45.4 mA/cm² above the band gap of 1.06 eV, of which a film 500 nm thick on a mirror, with no reflection at its front, absorbs 33.8 by direct transitions. With only the radiative loss of a perfect absorber with that gap, a film's efficiency would be 23.5%.", "Spin–orbit coupling, which is left out, narrows the least direct gap by 0.06 eV, and may move the onsets by as much."]}, "run_times": {"this_property": ["HSE06 single point with band energies (7 atoms, 72 k-points, bands at 6 k-points): 21 s on 16 vCPUs (Intel Xeon).", "r²SCAN+rVV10 single point with independent-particle optics (7 atoms, 189 k-points, 76 bands, k·p interpolation between the k-points): 70 s on 4 vCPUs (Intel Xeon).", "r²SCAN+rVV10 single point with independent-particle optics (7 atoms, 189 k-points, 1 k-point for the optics, 12 empty bands): 40 s on 4 vCPUs (Intel Xeon).", "Together these used 13 vCPU-minutes."]}}